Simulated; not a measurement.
{"material": "amorphous C₆₄H₃₆ at 1.970 g/cm³", "family": "covalent amorphous films", "design": {"base": "C", "second": "H", "second_percent": 36, "third": null, "third_percent": 0, "fourth": null, "fourth_percent": 0, "packing": 75}, "nominal_atomic_percent": {"C": 64.0, "H": 36.0}, "method": "One cell of this glass, which learned potentials quenched from the melt and DFT then relaxed. One cell's values scatter about the glass's. Springs hindered gas molecules from forming while it was hot, and where there is Si they also hinder any O from bonding to C or H. The density is an input. So fast a quench leaves far more dangling bonds than a real film has, and the composition may really crystallise or unmix. VASP then calculated the cells in r²SCAN+rVV10 at one k-point, without spin. A cell counts as relaxed if no force is over 0.15 eV/Å. A learned potential proposes how the ions follow a strain or a field, and directions in which it slides are pinned. That can leave one cell's modulus a fifth too high. The moduli are Voigt's averages, an upper bound. Neighbours are counted within 0.4 Å of the sum of their covalent radii but not across four-membered rings, and their means are over the atoms other than hydrogen. The mean bond length averages each kind of bond's median, and leaves out bonds to hydrogen. The formation energy is from the elements' crystals and molecules, whose runs had their own cutoff and k-meshes, with no correction. The electrons' responses are plain r²SCAN's. The spectrum is of independent electrons on a finer mesh, with the empty bands raised by HSE06's shift. The index is at 633 nm, from ε∞ in a finite field, with that spectrum's dispersion. A defect's absorption can pull a cell's index below √ε∞.", "check_against_measurements": {"summary": "Against measurements on deposited films, at their measured densities, this method's mean error, and its root-mean-square error in a change, were: Young's modulus 15% high and 31% (9 cases, and 4 with no value); index 31% high and 76% (10 cases, and 7 with no value); dielectric constant κ 4% low and 23% (13 cases, and 1 with no value). Over amorphous materials of all sorts, they were 1% high and 2% for 50 bond lengths, and 1% high and 13% for 53 coordination numbers. The index did no better than predicting no change. No formation energy or thermal conductivity was compared.", "properties": {"Young's modulus": {"bar": "missed, with an error in a change of 31%, against a bar of 22% and 143% for predicting no change", "least_change_taken_as_resolved": "37%"}, "dielectric constant κ": {"bar": "missed, with an error in a change of 23%, against a bar of 15% and 40% for predicting no change", "least_change_taken_as_resolved": "27%"}, "mean bond length": {"bar": "missed, with an error in a change of 2.7% among films, against a bar of 2% and 22% for predicting no change", "least_change_taken_as_resolved": "4%"}, "mean coordination number": {"bar": "missed, with an error in a change of 13% (15% among films), against a bar of 10% and 69% for predicting no change", "least_change_taken_as_resolved": "17%"}}, "failed": {"refractive index": "an error in a change of 76%, against a bar of 3.5% and 18% for predicting no change"}}, "atoms_in_the_cell": {"C": 85, "H": 48}, "density_g_per_cm3": 1.97, "youngs_modulus_gpa": 194.66, "mean_coordination": 3.365, "mean_bond_length_angstrom": 1.457, "formation_energy_ev_per_atom": 0.177, "pressure_gpa": 6.643, "bulk_modulus_gpa": 137.365, "shear_modulus_gpa": 77.013, "hse06_gap_between_levels_at_gamma_ev": 0.602, "failures": ["It gave no response to a field. The electrons didn't reach self-consistency."], "structure_from_the_learned_potential": {"cubic_cell_side_angstrom": 9.66, "positions_angstrom": {"C": [[7.461, 2.256, 6.858], [3.194, 4.469, 1.723], [0.928, 6.385, 9.363], [8.616, 3.434, 3.301], [0.635, 5.702, 8.065], [8.007, 1.491, 4.704], [2.893, 0.338, 2.659], [2.247, 5.633, 4.564], [7.966, 4.161, 8.165], [0.677, 2.475, 4.764], [8.553, 0.2, 6.925], [4.51, 4.507, 2.473], [7.486, 8.22, 5.631], [0.695, 1.063, 5.532], [9.428, 2.148, 8.265], [9.445, 5.588, 5.243], [7.543, 4.952, 9.211], [4.48, 5.474, 3.673], [3.254, 4.723, 8.193], [2.21, 2.452, 8.622], [4.922, 3.04, 2.639], [9.101, 4.709, 2.884], [1.402, 3.538, 5.639], [1.235, 5.114, 5.574], [5.166, 7.915, 3.102], [2.08, 3.78, 8.427], [6.257, 2.851, 0.512], [3.975, 9.22, 9.049], [5.161, 3.417, 5.819], [6.444, 5.845, 9.2], [0.742, 1.788, 0.809], [9.099, 5.065, 1.487], [8.945, 0.437, 5.458], [1.182, 8.973, 4.007], [1.559, 5.976, 6.841], [0.746, 4.29, 8.384], [3.513, 0.442, 1.457], [5.132, 6.448, 3.026], [0.995, 1.622, 8.955], [5.593, 5.57, 1.896], [1.501, 8.132, 1.797], [8.101, 4.398, 0.801], [4.007, 8.156, 8.149], [5.969, 4.12, 6.647], [9.634, 7.007, 3.286], [9.276, 3.537, 8.352], [5.051, 0.389, 9.389], [2.922, 9.475, 5.695], [5.171, 7.123, 6.243], [3.099, 9.219, 0.447], [8.876, 2.794, 4.609], [0.587, 7.093, 2.009], [2.166, 8.23, 0.593], [2.99, 7.214, 8.205], [7.479, 3.22, 1.265], [2.816, 3.145, 5.658], [3.727, 5.357, 4.96], [6.258, 0.03, 8.848], [7.121, 3.565, 7.21], [6.9, 1.729, 5.675], [8.67, 8.685, 4.949], [4.667, 1.136, 0.949], [5.582, 6.128, 0.551], [7.866, 2.616, 2.486], [6.238, 8.922, 7.634], [7.325, 9.035, 6.745], [3.022, 6.04, 7.289], [9.623, 8.209, 4.079], [6.487, 0.321, 3.106], [8.486, 1.532, 7.493], [6.58, 7.001, 5.569], [9.306, 5.759, 3.789], [5.222, 2.282, 1.378], [7.691, 1.202, 3.192], [8.273, 8.512, 0.083], [0.295, 6.159, 0.983], [7.476, 0.135, 0.035], [6.459, 8.661, 2.934], [3.867, 3.924, 5.426], [1.633, 0.089, 5.072], [5.456, 1.964, 5.582], [4.066, 6.269, 6.128], [5.145, 8.084, 7.307], [1.905, 9.006, 2.827], [1.997, 7.29, 9.232]], "H": [[0.917, 1.313, 6.567], [1.661, 1.694, 1.362], [4.978, 1.637, 4.675], [1.152, 2.364, 3.787], [1.177, 0.571, 8.724], [9.228, 8.702, 0.557], [6.246, 6.331, 8.26], [1.326, 6.989, 6.491], [8.706, 4.957, 5.718], [7.074, 6.26, 6.212], [3.011, 2.148, 6.025], [6.556, 6.525, 4.6], [4.109, 2.568, 3.186], [2.152, 6.71, 4.427], [9.273, 5.947, 7.775], [4.668, 8.241, 4.015], [0.35, 2.781, 0.987], [0.03, 1.058, 1.179], [8.586, 3.409, 5.441], [3.101, 0.996, 3.488], [6.451, 2.227, 9.306], [5.542, 0.769, 3.354], [8.544, 0.622, 2.814], [8.467, 8.079, 8.766], [7.118, 0.353, 1.031], [5.829, 3.759, 0.086], [6.574, 5.167, 2.14], [3.029, 8.4, 5.824], [3.182, 1.974, 8.613], [7.351, 8.1, 2.69], [3.798, 0.105, 5.111], [4.08, 4.129, 7.828], [3.303, 3.869, 0.83], [9.323, 6.565, 5.691], [2.438, 3.957, 2.319], [2.058, 5.174, 3.604], [5.676, 5.099, 6.949], [2.812, 5.452, 1.458], [5.805, 3.01, 3.278], [8.123, 0.959, 9.438], [3.583, 5.11, 9.149], [7.759, 7.748, 0.656], [1.003, 3.271, 6.603], [4.994, 1.403, 6.409], [4.506, 8.238, 2.292], [3.012, 0.289, 6.67], [4.794, 6.837, 0.332], [9.358, 9.249, 7.349]]}}, "structure_relaxed_by_dft": {"cubic_cell_side_angstrom": 9.66, "positions_angstrom": {"C": [[7.432, 2.182, 6.965], [3.258, 4.482, 1.726], [0.958, 6.384, 9.364], [8.529, 3.479, 3.332], [0.661, 5.713, 8.058], [7.972, 1.499, 4.745], [2.942, 0.315, 2.718], [2.298, 5.658, 4.561], [7.993, 4.135, 8.112], [0.605, 2.531, 4.749], [8.543, 0.223, 6.903], [4.569, 4.496, 2.494], [7.441, 8.384, 5.503], [0.68, 1.152, 5.51], [9.485, 2.135, 8.272], [9.455, 5.629, 5.258], [7.572, 4.921, 9.158], [4.534, 5.463, 3.688], [3.301, 4.738, 8.157], [2.27, 2.469, 8.623], [4.949, 3.018, 2.658], [9.045, 4.747, 2.901], [1.393, 3.578, 5.602], [1.255, 5.15, 5.556], [5.157, 7.912, 3.032], [2.126, 3.793, 8.401], [6.269, 2.854, 0.502], [3.988, 9.246, 9.064], [5.179, 3.296, 5.748], [6.44, 5.801, 9.161], [0.813, 1.751, 0.815], [9.101, 5.07, 1.491], [8.962, 0.481, 5.443], [1.166, 9.011, 3.986], [1.585, 5.992, 6.838], [0.771, 4.298, 8.362], [3.563, 0.424, 1.512], [5.163, 6.44, 3.016], [1.058, 1.616, 8.95], [5.639, 5.552, 1.9], [1.543, 8.117, 1.82], [8.144, 4.374, 0.762], [4.031, 8.187, 8.168], [6.066, 4.071, 6.422], [9.641, 7.032, 3.288], [9.309, 3.528, 8.34], [5.063, 0.413, 9.407], [2.693, 9.359, 5.919], [5.168, 7.201, 6.209], [3.141, 9.209, 0.492], [8.768, 2.835, 4.659], [0.61, 7.093, 2.017], [2.21, 8.215, 0.617], [3.018, 7.235, 8.206], [7.51, 3.208, 1.229], [2.797, 3.13, 5.57], [3.78, 5.335, 4.975], [6.259, 0.126, 8.808], [7.165, 3.513, 7.122], [6.819, 1.363, 5.878], [8.671, 8.722, 4.961], [4.705, 1.125, 0.988], [5.597, 6.083, 0.524], [7.848, 2.631, 2.495], [6.17, 9.089, 7.545], [7.13, 9.464, 6.494], [3.055, 6.06, 7.284], [9.656, 8.231, 4.078], [6.452, 0.343, 3.12], [8.516, 1.513, 7.556], [6.585, 7.13, 5.546], [9.27, 5.796, 3.804], [5.259, 2.283, 1.394], [7.661, 1.224, 3.211], [8.275, 8.503, 9.62], [0.312, 6.15, 0.989], [7.486, 0.145, 0.014], [6.438, 8.684, 2.915], [3.893, 3.873, 5.386], [1.595, 0.136, 5.091], [5.366, 1.792, 5.756], [4.119, 6.283, 6.132], [5.138, 8.185, 7.277], [1.948, 8.994, 2.851], [2.025, 7.288, 9.241]], "H": [[0.895, 1.409, 6.545], [1.749, 1.689, 1.354], [4.83, 1.324, 4.934], [1.025, 2.421, 3.74], [1.253, 0.57, 8.694], [9.329, 8.687, 0.169], [6.209, 6.271, 8.212], [1.344, 7.003, 6.489], [8.732, 4.994, 5.756], [7.133, 6.477, 6.253], [2.94, 2.091, 5.829], [6.605, 6.568, 4.616], [4.116, 2.542, 3.174], [2.241, 6.743, 4.435], [9.298, 5.973, 7.773], [4.575, 8.278, 3.881], [0.377, 2.726, 1.017], [0.144, 0.972, 1.183], [8.498, 3.45, 5.498], [3.159, 0.946, 3.572], [6.432, 2.235, 9.284], [5.512, 0.79, 3.399], [8.511, 0.632, 2.827], [8.201, 7.993, 8.658], [7.102, 0.265, 1.022], [5.831, 3.772, 0.103], [6.628, 5.177, 2.152], [2.32, 8.578, 6.626], [3.25, 2.002, 8.658], [7.342, 8.142, 2.649], [3.497, 8.859, 5.381], [4.138, 4.157, 7.776], [3.374, 3.886, 0.824], [9.336, 6.605, 5.718], [2.483, 3.968, 2.305], [2.112, 5.219, 3.586], [5.851, 5.113, 6.538], [2.896, 5.481, 1.473], [5.813, 2.959, 3.329], [8.137, 0.994, 9.528], [3.64, 5.109, 9.122], [7.902, 7.792, 0.698], [1.016, 3.314, 6.578], [4.881, 1.424, 6.676], [4.55, 8.158, 2.152], [3.082, 0.463, 6.595], [4.793, 6.781, 0.31], [9.174, 9.101, 7.322]]}}, "run_times": ["melt and quenches on learned NEPs in LAMMPS, and an anneal on PET-MAD-S 1.6, 6 runs (133 to 134 atoms): 7,015 to 11,927 s each on 4 vCPUs (AMD EPYC).", "r²SCAN+rVV10 relaxation in VASP, 5 runs (133 to 134 atoms): 292 to 686 s each on 16 vCPUs (AMD EPYC, Intel Xeon).", "r²SCAN response to a field in VASP, with no result, 3 runs: 65 to 3,199 s each on 16 vCPUs (AMD EPYC, Intel Xeon).", "r²SCAN+rVV10 elastic constants in VASP, 5 runs (133 to 134 atoms): 409 to 1,107 s each on 16 vCPUs (AMD EPYC).", "HSE06 levels in VASP, 4 runs (133 to 134 atoms): 63 to 361 s each on 16 vCPUs (AMD EPYC, Intel Xeon).", "r²SCAN optical spectrum in VASP, 4 runs (133 to 134 atoms): 297 to 477 s each on 16 vCPUs (AMD EPYC, Intel Xeon).", "r²SCAN response to a field in VASP (133 atoms): 1,136 s on 16 vCPUs (AMD EPYC).", "r²SCAN+rVV10 force constants in VASP (133 atoms): 583 s on 16 vCPUs (AMD EPYC)."]}